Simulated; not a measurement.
{"formula": "UO2(SeO3)", "space_group": "P2_1/m", "property": "one free layer's structure and bands, and the energy to peel it off the crystal", "method": {"name": "r²SCAN+rVV10, with HSE06 for the gap that is marked so", "program": "dft", "known_error": "In our tests its exfoliation energies lay within the wide scatter of measurements for three crystals and 35% under the one measurement for a fourth, the gaps of 11 monolayers were on average a fifth narrower than tunnelling spectra give on a substrate (which itself narrows them), and the ionisation energies of three dichalcogenides were within 0.15 eV of the usual values on a substrate, so that with the narrow gaps their affinities came out 0.4 to 0.6 eV too large, while wide-gap BN's ionisation energy was 1.5 eV too small. Those tests were all without HSE06."}, "notes": ["Energies are for each Å² that the layer has in the crystal.", "X lies along the layer's a, and Y along its b.", "The layer's other figures leave out spin–orbit coupling.", "The shortest contact between the crystal's layers is O–O.", "The layer was relaxed with about 14 Å of vacuum between its images, keeping its symmetry, and wasn't tested for distortions or unstable vibrations. Its cell is converged to about 0.3% by its stress, with any steps made between relaxations in fixed cells.", "The space group and the ground state are the bulk crystal's, as are the sizes of the errors in the later notes, though their warnings about the method hold for the layer too.", "The remaining notes are on the crystal's structure and ground state.", "Where empty 5f levels set the gap, that in r²SCAN+rVV10 can be far narrower than a hybrid functional's, and we haven't tested it against measurement.", "With spin–orbit coupling a gap in r²SCAN+rVV10 is usually too narrow, so it needn't be nearer the real one than the gap without."], "caution": "Some of these results are doubtful; see the notes after them.", "structure": {"free_layer": {"layer_group_in_its_standard_setting": "p2_1/m11", "cell": {"a": 4.299, "b": 9.474, "gamma": 90.0}, "columns": ["element", "x", "y", "height_Å"], "atoms": [["U", 0.0, 0.0, 0.0], ["U", 0.0, 0.5, 0.0], ["Se", 0.5794, 0.25, -1.595], ["Se", 0.4206, 0.75, 1.595], ["O", 0.9923, 0.5764, -1.602], ["O", 0.9923, 0.9236, -1.602], ["O", 0.9633, 0.25, -1.133], ["O", 0.4888, 0.1095, -0.615], ["O", 0.4888, 0.3905, -0.615], ["O", 0.5112, 0.6095, 0.615], ["O", 0.5112, 0.8905, 0.615], ["O", 0.0367, 0.75, 1.133], ["O", 0.0077, 0.0764, 1.602], ["O", 0.0077, 0.4236, 1.602]], "relaxed_in": "r²SCAN+rVV10"}, "bulk_crystal": {"cell": {"a": 4.231, "b": 9.284, "c": 5.282, "beta": 93.17}, "sites": [["U", "2a", 0, 0, 0], ["Se", "2e", 0.3944, 0.25, 0.6739], ["O", "2e", 0.0191, 0.25, 0.782], ["O", "4f", 0.0159, 0.0961, 0.29], ["O", "4f", 0.4991, 0.6041, 0.1406]], "relaxed_in": "r²SCAN+rVV10", "starting_structure": "a measured one from the Crystallography Open Database"}}, "values": {"exfoliation_energy_meV_per_Å2": 27.0, "exfoliation_energy_meV_per_atom": 76, "layer_band_gap_eV": 2.55, "layer_gap_is_direct": null, "layer_least_direct_gap_eV": 2.61, "layer_least_direct_gap_at": "Γ", "layer_band_gap_hse06_eV": 4.38, "layer_band_gap_with_spin_orbit_eV": 2.14, "layer_ionisation_energy_eV": 7.56, "layer_electron_affinity_eV": 5.01, "layer_magnetic_order": "none", "layer_thickness_between_outermost_nuclei_Å": 3.2, "layer_strain_when_freed_percent": {"least": 1.6, "greatest": 2.0}, "layer_spacing_in_the_crystal_Å": 5.27, "shortest_contact_between_layers_Å": 2.86}, "ground_state": {"method": "r²SCAN+rVV10", "program": "dft", "energy_above_hull_meV_per_atom": 0, "magnetic_order": "none"}, "notes_on_the_results": {"notes": ["The layer's gap comes out indirect, with its valence top at Γ and its conduction bottom at X, but by under 0.1 eV, too little for the method to settle.", "In HSE06, by the DFT code, at the same positions and without spin–orbit coupling, the layer's gap is 4.38 eV, direct or nearly so. Spin–orbit coupling, which is left out, may narrow this gap, as it does those of UO₃'s forms by 0.4 to 1.0 eV (Wei et al., 2025). Without it, HSE06's gaps for four of those are 0.3 to 1.3 eV wider than the measured ones. A uranyl group also absorbs light from about 2.5 eV (Skrodzki et al., 2018, Sci. Rep. 8, 11629), by an excitation within the group, which a band gap leaves out. The crystal's gap in HSE06 is 4.13 eV.", "In the DFT code's r²SCAN+rVV10, the layer's gap is 2.14 eV with spin–orbit coupling and 2.55 eV without."]}, "run_times": {"this_property": ["r²SCAN+rVV10 single point, 7 runs (14 atoms): from 33 s (108 k-points) to 72 s (12 k-points, cell with vacuum) on 4 vCPUs (AMD EPYC), summing to 6.0 min.", "r²SCAN+rVV10 single point, 4 runs (14 atoms, 108 k-points): 20 to 24 s each on 16 vCPUs (AMD EPYC), summing to 89 s.", "r²SCAN+rVV10 relaxation in a fixed cell, 5 runs (14 atoms, 18 k-points, cell with vacuum): from 72 s (6 steps) to 2.2 min (9 steps) on 16 vCPUs (AMD EPYC), summing to 7.7 min.", "r²SCAN+rVV10 single point with band energies, 6 runs (14 atoms, cell with vacuum): from 27 s (16 k-points, bands at 17 k-points) to 36 s (18 k-points, bands at 38 k-points) on 16 vCPUs (AMD EPYC), summing to 3.2 min.", "HSE06 single point with band energies (14 atoms, 18 k-points, bands at 2 k-points): 3.1 min on 32 vCPUs (AMD EPYC).", "HSE06 single point with band energies (14 atoms, 48 k-points, bands at 1 k-point): 67 s on 16 vCPUs (AMD EPYC).", "r²SCAN+rVV10+SOC single point with band energies, 2 runs (14 atoms, 12 k-points, cell with vacuum): 77 s (bands at 14 k-points) and 2.5 min (with a search for the band edges over many further k-points) on 16 vCPUs (AMD EPYC).", "Together these used 6.7 vCPU-hours."]}}